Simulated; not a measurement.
{"material": "amorphous Si₄₈Y₃₆Al₁₆ oxide", "nominal_atomic_percent": {"Al": 5.84, "O": 63.5, "Si": 17.52, "Y": 13.14}, "how_its_cells_were_made": "The learned potential PET-MAD-S 1.6 cooled 6 melts of about 100 atoms (starting temperature 3800 to 4400 K) at 85 to 97 K/ps, with its pressure corrected to DFT's, to 45% of their starting temperature, and then to 300 K in a few ps. VASP, in r²SCAN+rVV10 without spin, then relaxed each glass's atoms and volume at 0 K. Springs kept the hot anions from pairing. So fast a quench leaves more disorder than a real glass has, and the composition may really crystallise or unmix.", "cell": "Number 3 of 6. One cell's values scatter about the glass's.", "atoms_in_the_cell": {"Al": 6, "O": 66, "Si": 18, "Y": 14}, "structure": {"method": "A learned potential's quench, last relaxed in r²SCAN+rVV10 by our DFT code.", "cubic_cell_side_angstrom": 11.085, "positions_angstrom": {"Al": [[2.62, 6.8, 6.38], [9.54, 1.7, 0.52], [3.99, 10.2, 1.12], [5.64, 10.62, 5.2], [0.14, 3.88, 1.24], [5.46, 2.17, 8.79]], "O": [[8.71, 0.72, 10.34], [3.33, 2.85, 2.08], [1.04, 4.09, 4.9], [10.77, 4.97, 8.41], [6.06, 3.64, 1.87], [6.37, 1.23, 1.2], [8.81, 0.9, 5.81], [6.83, 10.08, 6.36], [10.32, 2.46, 8.99], [6.87, 5.08, 6.86], [9.38, 0.39, 1.71], [5.36, 3.77, 4.89], [0.19, 2.16, 0.78], [10.12, 3.69, 2.55], [6.07, 1.19, 4.85], [1.25, 1.54, 4.26], [0.75, 2.31, 6.73], [9.52, 9.52, 6.17], [2.99, 8.77, 1.66], [1.7, 1.67, 9.28], [10.33, 10.06, 3.7], [2.41, 10.28, 8.74], [1.57, 4.64, 1.93], [0.68, 10.12, 1.63], [6.45, 10.82, 9.7], [0.18, 0.15, 7.78], [5.06, 3.33, 7.47], [10.23, 5.83, 3.97], [3.98, 10.36, 5.68], [8.58, 10.62, 8.11], [4.2, 1.06, 8.94], [6.03, 7.23, 2.65], [1.47, 9.77, 6.22], [8.23, 5.62, 2.21], [2.77, 7.73, 7.8], [9.18, 3.55, 7.0], [3.85, 0.25, 2.44], [3.79, 5.45, 2.89], [6.46, 7.04, 5.16], [4.15, 5.78, 8.77], [0.19, 8.69, 8.35], [7.1, 1.72, 8.17], [3.77, 7.92, 10.19], [3.45, 5.27, 6.05], [5.9, 9.53, 3.86], [2.95, 0.16, 0.05], [6.93, 7.44, 7.89], [5.96, 3.06, 10.28], [8.31, 2.93, 0.61], [0.82, 7.75, 2.96], [1.6, 6.33, 9.71], [10.81, 4.91, 11.04], [0.92, 6.62, 5.85], [8.23, 8.24, 3.76], [8.18, 4.18, 4.35], [9.99, 6.98, 9.91], [5.44, 9.37, 0.63], [8.93, 6.8, 6.4], [3.06, 7.87, 5.02], [6.34, 6.66, 10.73], [3.19, 2.68, 5.72], [3.77, 5.07, 0.37], [8.32, 4.49, 9.38], [2.03, 9.95, 3.82], [9.27, 8.94, 1.39], [7.92, 8.74, 10.21]], "Si": [[8.33, 10.59, 6.47], [3.05, 6.89, 9.16], [4.27, 3.87, 6.11], [9.19, 4.8, 3.21], [0.06, 5.86, 9.79], [6.66, 8.12, 3.86], [10.13, 10.1, 2.09], [7.29, 6.59, 6.54], [1.64, 9.05, 2.5], [0.47, 1.69, 8.25], [9.5, 3.84, 8.56], [2.78, 9.46, 5.2], [2.85, 0.53, 9.55], [3.2, 4.44, 1.71], [1.62, 2.68, 5.36], [7.72, 0.5, 9.09], [1.14, 9.82, 7.86], [6.72, 2.75, 0.65]], "Y": [[4.55, 7.05, 0.99], [5.83, 8.64, 9.49], [10.46, 5.06, 6.07], [8.45, 6.98, 0.43], [6.24, 5.18, 3.42], [5.16, 1.86, 3.02], [7.28, 2.84, 6.0], [9.18, 8.34, 8.38], [1.9, 1.18, 2.02], [10.89, 0.23, 5.37], [6.17, 5.15, 9.08], [10.09, 7.99, 4.61], [1.72, 5.91, 3.81], [7.45, 10.36, 0.67]]}}, "density": {"method": "The volume that VASP's r²SCAN+rVV10 gave after the learned potential's quench.", "known_error": "It was 4% from the measured density (root mean square) in 45 oxide glasses and dense films.", "g_per_cm3": 3.62}, "thermal_conductivity": {"method": "Calculated by the harmonic theory of Allen and Feldman, in r²SCAN+rVV10 without spin, by our plane-wave PAW DFT code. That relaxed the cell's atoms again at its volume, to 0.003 eV/Å, and found its force constants by perturbation theory, at 500 eV and Γ. They were interpolated to 4×4×4 wavevectors, with the long-ranged forces of the Born charges. A mode's diffusivity sums its couplings to the others by the heat flux, and we gave that sum's delta function a Gaussian's standard deviation of 1.3 meV, which is four spacings of the lower half of the modes. The modes have Bose–Einstein statistics, and the structure is frozen at every temperature. Anharmonicity, the long free paths of sound waves, any electrons' heat and a film's interfaces are left out.", "known_error": "It usually reads low, and it failed its check on films. For about 55 bulk oxide glasses at room temperature, it gave a median 0.8 of the measured value, and 0.65 to 1.1 for eight in ten. About a quarter of those were measured as diffusivities, which we multiplied by our own heat capacities. For 19 oxide and nitride films the median was 0.8 too, but that range was 0.5 to 1.6, and it predicted the changes between one laboratory's films no better than assuming none. In–Zn and In–Ga–Zn oxides read 0.45 to 0.75, and no oxide of Hf or Zr could be checked. Other temperatures are nearly unchecked, and the cold values can be much lower still, as Si₃N₄'s was at 100 K.", "at_300_k_w_per_m_k": 0.79, "along_x_y_and_z_at_300_k_w_per_m_k": [0.825, 0.797, 0.749], "by_temperature_w_per_m_k": {"100 K": 0.407, "150 K": 0.559, "200 K": 0.663, "250 K": 0.737, "300 K": 0.79, "400 K": 0.861, "500 K": 0.904, "600 K": 0.932}}, "dielectric_response": {"method": "Perturbation theory in r²SCAN+rVV10 by our DFT code, on a shifted 2×2×2 mesh, with the ions' part from the harmonic modes at Γ. One soft mode can dominate that part in a cell.", "known_error": "These weren't themselves checked against measurements. In 356 oxide cells both constants were a median 2% above those of a method in VASP, whose static constant erred by about 25% against measured oxides. That one was 1.6 to 1.8 times too high for five of nine films with much La or Zr, and only 0.4 to 0.6 of the four highest measured constants, those of Nb₂O₅, SrTa₂O₆, LaLuO₃ and a bismuth borate.", "electronic_dielectric_constant": 2.92, "static_dielectric_constant": 9.28, "mean_born_charges_e": {"Al": 2.81, "O": -1.9, "Si": 3.24, "Y": 3.61}}, "run_times": ["r²SCAN+rVV10 relaxation, perturbation theory with a field and Allen–Feldman sums in our DFT code (104 atoms): 579 s on 16 vCPUs (AMD EPYC)."]}